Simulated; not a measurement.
{"material": "CuAl on ZnO(10-10)", "family": "contacts to zinc oxide and gallium oxide", "design": {"semiconductor": "ZnO", "face": "(10-10)", "contact": "CuAl"}, "name": "CuAl on ZnO(10-10)", "semiconductor": "ZnO", "semiconductor_face": "(10-10)", "contact": "CuAl", "contact_structure": "relaxed from COD 9017528", "contact_space_group": "C2/m", "spin": "none, so any magnetic order is left out", "terminating_element": null, "segregated_element": null, "method": "Periodic cells of alternating semiconductor and contact, each with two interfaces and its own orientation of the contact, which takes the strain. The learned potential PET-MAD chose each cell's endings and arrangement. Our DFT code then relaxed all but the semiconductor's middle in r²SCAN (PAW, 480 eV). A barrier joins r²SCAN's Fermi level to the bulk's HSE06 band edges through the electrostatic potential in that middle, with spin–orbit coupling in the valence edge. It and the interface energy are means of the cell's two interfaces. The interface energy is against the bulk semiconductor and the strained contact, whose strain energy is the learned potential's, at the chemical potentials given, which are in the middle of any range that is left free, and against the pure element for any added atoms. That with no reservoir has each cell at the potentials that favour it least, of those that the two crystals allow. A relaxation has settled once its forces are under 0.12 eV/Å and the next step promises under 0.03 eV, or once they are under 0.35 eV/Å and two steps have gained under 0.03 eV.", "check_against_measurements": {"summary": "This method failed its comparison with measurements on such contacts. Against published electron barriers of 28 contacts on ZnO and β-Ga₂O₃, it was 0.57 eV off (root mean square), and 0.28 eV too low on average. The difference between two contacts was 0.75 eV off, which is worse than the 0.25 eV of predicting none, as it makes barriers vary with the metal far more than measured ones do. Compounds and interface energies are unchecked. That comparison came before the search was made to favour stoichiometric faces, and a rerun of most of its cases was still worse than predicting none. The calculated gaps of ZnO and β-Ga₂O₃ are only 2.50 and 4.19 eV, against a measured 3.35 (as quoted in Allen's thesis, University of Canterbury, 2008) and 4.88 (as quoted by Mock et al., Physical Review B 96, 245205, 2017), so hole barriers are probably too low. So these values are this method's, and aren't known to be a real contact's.", "properties": {}}, "notes": ["every interface is clean and at 0 K; the search lets the outer 3 to 4 Å of each crystal mix, which for a reactive metal can take up most or all of the contact, as that may be only 11 Å thick", "the search is short and can miss the lowest arrangement, and the barriers have no image lowering or band bending", "the k-mesh is shifted to leave out the zone's centre, so states at a band's very edge aren't sampled; a negative barrier means that the Fermi level lies in the band, and its size is rough", "VASP supplied the band edges' small steps from the k-mesh to the true extrema, and the spin–orbit shift", "in choosing the cells, any more or less O than a stoichiometric face has was priced at whichever end of the semiconductor's range of chemical potentials favours it least"], "caution": "Some of these results are doubtful; see the notes after them.", "electron_barrier_eV": -0.39, "hole_barrier_eV": 2.89, "hse06_band_gap_eV": 2.5, "interface_energy_J_per_m2": -3.15, "interface_energy_with_no_reservoir_J_per_m2": -0.66, "values_are": "means over the cells", "cells_without_a_result": 0, "barrier_standard_error_eV": 0.27, "barrier_standard_error_is": "from the 0.27 eV by which such a contact's cells usually scatter", "chemical_potentials_against_the_elements_eV": {"Zn": -1.64, "O": -1.64, "Cu": -0.24, "Al": -0.24}, "cells": [{"contact_face": "(110)", "contact_strains_percent": [-1.7, -5.4], "area_angstrom2": 33.8, "formula": "Al18Cu15O34Zn28", "electron_barrier_eV": -0.39, "hole_barrier_eV": 2.89, "interface_energy_J_per_m2": -3.15, "rough_electron_barriers_at_the_semiconductors_upper_and_lower_faces_from_the_field_in_its_middle_eV": [-0.32, -0.46], "k_mesh": [6, 6, 1], "largest_force_eV_per_angstrom": 0.094, "relaxation_settled": true, "thickest_mixed_layer_angstrom": 1.4, "contact_atoms": 33, "contact_atoms_over_3.6_angstrom_from_the_semiconductors": 15, "structure_from_the_learned_potential": {"lattice_angstrom": [[3.239, 5.226, 0.0], [-3.239, 5.226, 0.0], [0.399, -0.018, 33.993]], "species": ["Al", "Cu", "Cu", "Cu", "Al", "Al", "Cu", "O", "Al", "Al", "O", "Zn", "O", "O", "Zn", "O", "O", "Zn", "Zn", "O", "O", "Zn", "Zn", "Zn", "O", "Zn", "O", "Zn", "O", "Zn", "O", "Zn", "O", "Zn", "O", "Zn", "O", "Zn", "O", "Zn", "O", "Zn", "O", "Zn", "O", "Zn", "O", "Zn", "O", "Zn", "O", "Zn", "O", "Zn", "O", "Zn", "Zn", "O", "O", "O", "Zn", "O", "Zn", "Zn", "Zn", "O", "O", "O", "Al", "O", "Al", "O", "O", "Al", "Cu", "Al", "Cu", "Cu", "Cu", "Al", "Cu", "Al", "Al", "Al", "Cu", "Al", "Cu", "Cu", "Cu", "Al", "Cu", "Al", "Al", "Al", "Cu"], "cartesian_positions_angstrom": [[0.288, 9.247, -13.366], [-0.606, 4.375, -13.256], [1.55, 5.33, -12.745], [0.381, 1.13, -12.693], [-0.238, 6.801, -12.584], [0.985, 3.258, -11.543], [-1.512, 2.841, -11.428], [-1.484, 6.781, -11.243], [1.669, 5.574, -10.175], [-1.569, 5.343, -10.188], [1.621, 3.774, -9.948], [0.173, 8.058, -9.465], [0.088, 0.592, -9.342], [0.0, 5.831, -9.33], [-0.306, 2.799, -9.301], [0.012, 8.428, -7.519], [-0.034, 3.217, -7.456], [0.006, 5.194, -7.383], [0.018, 10.39, -7.376], [1.634, 5.828, -6.544], [-1.612, 5.847, -6.538], [-1.614, 7.827, -6.562], [1.59, 7.805, -6.498], [1.62, 5.211, -4.624], [1.62, 3.236, -4.709], [-1.619, 5.23, -4.629], [-1.622, 3.251, -4.68], [0.0, 2.62, -3.74], [0.0, 0.64, -3.74], [0.0, 7.846, -3.74], [0.0, 5.866, -3.74], [0.0, 0.008, -1.87], [0.0, 8.479, -1.87], [0.0, 5.233, -1.87], [0.0, 3.253, -1.87], [1.619, 2.62, -0.935], [-1.619, 5.866, -0.935], [-1.619, 2.62, -0.935], [1.619, 5.866, -0.935], [-1.619, 5.233, 0.935], [-1.619, 3.253, 0.935], [1.619, 5.233, 0.935], [1.619, 3.253, 0.935], [0.0, 7.846, 1.87], [0.0, 5.866, 1.87], [0.0, 2.62, 1.87], [0.0, 0.64, 1.87], [0.0, 5.233, 3.74], [0.0, 3.253, 3.74], [0.0, 0.008, 3.74], [0.0, 8.479, 3.74], [-1.623, 2.618, 4.656], [1.622, 5.869, 4.674], [1.621, 2.62, 4.648], [-1.621, 5.867, 4.663], [-1.619, 5.16, 6.47], [1.642, 5.231, 6.506], [1.617, 3.248, 6.56], [-1.63, 3.188, 6.609], [-0.03, 5.858, 7.374], [0.02, 2.524, 7.418], [0.05, 0.557, 7.455], [-0.039, 7.829, 7.488], [0.165, 5.282, 9.184], [-0.025, 0.24, 9.385], [0.143, 3.112, 9.357], [-0.2, 8.526, 9.539], [1.606, 6.514, 9.647], [-1.65, 2.974, 10.165], [-1.549, 4.844, 10.194], [1.526, 3.187, 10.48], [0.909, 4.653, 11.311], [-1.551, 6.987, 11.538], [-0.762, 5.25, 11.791], [1.737, 6.084, 12.468], [0.592, 1.803, 13.054], [-0.225, 7.567, 13.147], [-1.299, 3.246, 13.144], [0.923, 4.088, 13.9], [0.017, 9.817, 13.995], [-1.034, 5.498, 14.35], [1.305, 6.538, 14.835], [-1.234, 7.658, 15.364], [-0.604, 3.505, 15.752], [1.755, 4.575, 16.314], [-2.555, 5.463, 16.578], [-0.248, 5.959, 16.867], [1.964, 6.889, 17.251], [0.947, 2.565, 17.617], [0.027, 8.316, 17.912], [-1.039, 3.969, 18.212], [1.246, 5.064, 18.756], [-1.341, 6.073, 19.15], [-0.68, 2.056, 19.69], [1.814, 3.044, 19.984]]}, "structure_relaxed_in_r2scan": {"lattice_angstrom": [[3.239, 5.226, 0.0], [-3.239, 5.226, 0.0], [0.449, -0.058, 33.961]], "species": ["Al", "Cu", "Cu", "Cu", "Al", "Al", "Cu", "O", "Al", "Al", "O", "Zn", "O", "O", "Zn", "O", "O", "Zn", "Zn", "O", "O", "Zn", "Zn", "Zn", "O", "Zn", "O", "Zn", "O", "Zn", "O", "Zn", "O", "Zn", "O", "Zn", "O", "Zn", "O", "Zn", "O", "Zn", "O", "Zn", "O", "Zn", "O", "Zn", "O", "Zn", "O", "Zn", "O", "Zn", "O", "Zn", "Zn", "O", "O", "O", "Zn", "O", "Zn", "Zn", "Zn", "O", "O", "O", "Al", "O", "Al", "O", "O", "Al", "Cu", "Al", "Cu", "Cu", "Cu", "Al", "Cu", "Al", "Al", "Al", "Cu", "Al", "Cu", "Cu", "Cu", "Al", "Cu", "Al", "Al", "Al", "Cu"], "cartesian_positions_angstrom": [[0.312, 9.289, -13.33], [-0.586, 4.373, -13.234], [1.544, 5.375, -12.777], [0.346, 1.2, -12.698], [-0.259, 6.821, -12.638], [1.014, 3.275, -11.552], [-1.514, 2.854, -11.428], [-1.463, 6.792, -11.249], [1.672, 5.599, -10.189], [-1.564, 5.337, -10.224], [1.626, 3.786, -9.94], [0.154, 8.045, -9.485], [0.106, 0.578, -9.35], [-0.014, 5.802, -9.323], [-0.318, 2.811, -9.306], [0.012, 8.423, -7.518], [-0.031, 3.217, -7.445], [0.008, 5.196, -7.403], [0.023, 10.39, -7.413], [1.64, 5.827, -6.545], [-1.614, 5.846, -6.532], [-1.612, 7.824, -6.572], [1.59, 7.806, -6.509], [1.621, 5.211, -4.647], [1.62, 3.236, -4.697], [-1.619, 5.229, -4.648], [-1.623, 3.249, -4.67], [0.0, 2.62, -3.74], [0.0, 0.64, -3.74], [0.0, 7.846, -3.74], [0.0, 5.866, -3.74], [0.0, 0.008, -1.87], [0.0, 8.479, -1.87], [0.0, 5.233, -1.87], [0.0, 3.253, -1.87], [1.619, 2.62, -0.935], [-1.619, 5.866, -0.935], [-1.619, 2.62, -0.935], [1.619, 5.866, -0.935], [-1.619, 5.233, 0.935], [-1.619, 3.253, 0.935], [1.619, 5.233, 0.935], [1.619, 3.253, 0.935], [0.0, 7.846, 1.87], [0.0, 5.866, 1.87], [0.0, 2.62, 1.87], [0.0, 0.64, 1.87], [0.0, 5.233, 3.74], [0.0, 3.253, 3.74], [0.0, 0.008, 3.74], [0.0, 8.479, 3.74], [-1.623, 2.616, 4.674], [1.623, 5.867, 4.663], [1.622, 2.619, 4.669], [-1.621, 5.866, 4.65], [-1.617, 5.155, 6.471], [1.636, 5.231, 6.514], [1.617, 3.248, 6.558], [-1.633, 3.185, 6.604], [-0.035, 5.861, 7.364], [0.018, 2.522, 7.44], [0.052, 0.554, 7.436], [-0.041, 7.833, 7.521], [0.168, 5.295, 9.191], [-0.026, 0.238, 9.384], [0.158, 3.129, 9.349], [-0.207, 8.532, 9.54], [1.614, 6.539, 9.582], [-1.643, 2.979, 10.168], [-1.546, 4.865, 10.178], [1.522, 3.185, 10.493], [0.913, 4.67, 11.279], [-1.555, 7.001, 11.578], [-0.767, 5.233, 11.805], [1.733, 6.065, 12.497], [0.579, 1.811, 13.1], [-0.226, 7.558, 13.186], [-1.313, 3.257, 13.134], [0.881, 4.114, 13.914], [-0.009, 9.816, 14.045], [-1.081, 5.502, 14.4], [1.269, 6.551, 14.854], [-1.258, 7.658, 15.377], [-0.605, 3.502, 15.76], [1.792, 4.573, 16.307], [-2.538, 5.455, 16.637], [-0.218, 5.936, 16.856], [1.966, 6.89, 17.236], [0.918, 2.597, 17.627], [0.012, 8.326, 17.878], [-1.072, 3.982, 18.232], [1.248, 5.065, 18.749], [-1.344, 6.089, 19.128], [-0.641, 2.056, 19.654], [1.897, 3.053, 19.97]]}}], "notes_on_the_results": {"notes": ["in cell 1 one or more of the contact's atoms have at least four O neighbours, as in their oxide, which the mixed layer's thickness can miss; the barrier is that of this reacted interface", "in cell 1 the two interfaces together hold much more O than the semiconductor's formula gives, as the search could add and remove atoms; a real contact with less O to draw on could have another barrier", "at electron barriers under 0.37 eV the Fermi level is inside r²SCAN's own conduction band, whose electrons may hold the barrier up", "a negative interface energy may mean that the two crystals gain by reacting, or may come from where a free chemical potential was put in its range. The barrier is that of the arrangements found, and another search could give a different one", "the search could add or remove atoms at the chemical potentials given, as if from a reservoir, and the interface energy includes what that gained; had the two crystals been their only source, with pure elements left over, the same cells would give −0.66 J/m², or less if those elements reacted in turn"]}, "run_times": ["structure search with the learned potential PET-MAD (95 atoms): 640 s on 16 vCPUs (AMD EPYC).", "r²SCAN relaxation in our DFT code (95 atoms): 57 s on 16 vCPUs (AMD EPYC).", "r²SCAN single point in our DFT code (95 atoms): 262 s on 16 vCPUs (AMD EPYC)."]}